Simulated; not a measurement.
{"formula": "Na6ZnSn2", "space_group": "C2/m", "property": "refractive index and optical absorption", "method": {"name": "r²SCAN by independent particles, moved to HSE06's gap, without excitons, local fields, phonons or spin–orbit coupling", "program": "dft", "known_error": "In our tests on 54 crystals with direct gaps over 1.2 eV, it missed the refractive index measured below the gap by 3% on average, while Abbe numbers were about a quarter too high, and absorption near the edge was often only half the measured."}, "caution": "The crystal's structure or ground state is in some doubt; see the notes after the results.", "values": {"refractive_index_at_long_wavelengths": 4.06, "electronic_permittivity": 16.5, "refractive_index_at_589_nm": 2.93, "refractive_index_at_589_nm_by_polarisation": {"at 40° from c": 2.9, "at 32° from a": 2.86, "along b": 3.52}, "birefringence_at_long_wavelengths": 1.248, "birefringence_at_589_nm": 0.665, "abbe_number": null, "onset_of_direct_absorption_at_1_per_μm_eV": 0.74, "onset_above_band_gap_eV": 0.56, "onset_of_direct_absorption_at_10_per_μm_eV": 1.16, "direct_absorption_at_589_nm_per_μm": 60, "efficiency_of_an_ideal_solar_cell_0.5_μm_thick_by_direct_absorption_percent": 0.7}, "structure": {"cell": {"a": 10.017, "b": 5.459, "c": 9.329, "beta": 98.34}, "sites": [["Na", "4i", 0.1743, 0, 0.5916], ["Na", "4i", 0.2929, 0, 0.9305], ["Na", "4i", 0.4701, 0, 0.2729], ["Zn", "2a", 0, 0, 0], ["Sn", "4i", 0.145, 0, 0.2496]], "relaxed_in": "r²SCAN", "starting_structure": "a measured one from the Crystallography Open Database"}, "ground_state": {"method": "r²SCAN", "program": "dft", "energy_above_hull_meV_per_atom": 0, "magnetic_order": "none"}, "notes_on_the_results": {"notes": ["Every transition is moved down by 0.07 eV, which makes the least direct gap 0.40 eV, as in HSE06. The band gap in HSE06 is 0.17 eV, and without phonons nothing is absorbed between the two.", "The transition across r²SCAN's least direct gap, at Γ, is forbidden or nearly so: its Kane energy 2|p|²/m is under 0.01 eV. The first transition at that point whose mean Kane energy is 1 eV or more lies 0.30 eV higher.", "Direct absorption that is under 1 per μm, but can still matter in a thick piece, begins at the least direct gap of 0.40 eV.", "Some polarisation reaches 1 per μm at 0.61 eV, and at 0.94 eV all of them do, a spread of 0.33 eV. The first polarisation lies along b and the last perpendicular to the ab plane, 90° apart.", "Up to 7 eV, the mean ε₂, smoothed, has a peak of 27 at 1.5 eV.", "Light of 589 nm lies above the direct gap, so the index there is the real part of a complex one, which we haven't tested and which can change fast with the wavelength. The mean index doesn't rise from 656 nm to 486, where it is 3.37 and 2.61, so it has no Abbe number.", "Sunlight (AM1.5G) offers 69.0 mA/cm² above the band gap of 0.17 eV, of which a film 500 nm thick on a mirror, with no reflection at its front, absorbs 59.2 by direct transitions. With only the radiative loss of a perfect absorber with that gap, a film's efficiency would be 0.7%.", "The onsets share the error of HSE06's gap. In our tests on 27 semiconductors to which it gave under 1 eV, HSE06 missed the measured gap by 0.2 eV on average.", "The remaining notes are on the crystal's structure and ground state.", "In r²SCAN, a gap as narrow as this crystal's is often half the real one, or less."]}, "run_times": {"this_property": ["HSE06 single point with band energies, 2 runs (9 atoms, 64 k-points): 25 s (bands at 5 k-points) and 27 s (bands at 7 k-points) on 16 vCPUs (AMD EPYC).", "r²SCAN single point with independent-particle optics, 2 runs (9 atoms, 147 k-points): 25 s (1 k-point for the optics, 13 empty bands) and 16 min (46 empty bands) on 4 vCPUs (AMD EPYC).", "Together these used 79 vCPU-minutes."]}}